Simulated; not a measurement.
{"formula": "C6H14Mn2N2O10P2", "space_group": "P2_1/c", "property": "band gap", "method": {"name": "HSE06, without phonons or spin–orbit coupling", "program": "dft", "known_error": "In our tests on eight chalcogenides of divalent manganese, HSE06 missed the measured gap by 0.3 eV on average, and was about 1 eV too narrow in the one oxide."}, "notes": ["Excitations within a partly filled d shell can absorb light far below this gap.", "Coordinates of k are in the reciprocal axes of the conventional cell.", "The remaining notes are on the crystal's structure and ground state.", "r²SCAN+rVV10 can choose the wrong magnetic order, or give one to a crystal that really has none."], "structure": {"cell": {"a": 6.007, "b": 10.63, "c": 10.313, "beta": 99.07}, "sites": [["N", "4e", 0.2057, 0.0697, 0.0118], ["H", "4e", 0.0504, 0.1958, 0.1254], ["H", "4e", 0.0856, 0.6799, 0.5387], ["H", "4e", 0.0671, 0.0188, 0.8202], ["H", "4e", 0.2981, 0.0325, 0.0985], ["H", "4e", 0.3062, 0.5692, 0.3868], ["H", "4e", 0.3036, 0.137, 0.9744], ["H", "4e", 0.26, 0.7151, 0.7693], ["Mn", "4e", 0.3843, 0.1119, 0.4083], ["C", "4e", -0.0018, 0.1286, 0.0469], ["C", "4e", 0.0721, 0.5529, 0.0378], ["C", "4e", 0.1503, 0.5283, 0.4088], ["P", "4e", 0.4687, 0.6543, 0.7703], ["O", "4e", 0.0146, 0.1174, 0.382], ["O", "4e", 0.2677, 0.5655, 0.0098], ["O", "4e", 0.3827, 0.1851, 0.6009], ["O", "4e", 0.4148, 0.513, 0.7509], ["O", "4e", 0.4368, 0.2059, 0.8487]], "relaxed_in": "r²SCAN+rVV10", "starting_structure": "a measured one from the Crystallography Open Database"}, "values": {"band_gap_eV": 3.83, "gap_type": "direct", "valence_top_at": "zone-boundary point k = (0.5, 0, 0)", "conduction_bottom_at": "zone-boundary point k = (0.5, 0, 0)", "least_direct_gap_eV": 3.83}, "ground_state": {"method": "r²SCAN+rVV10", "program": "dft", "energy_above_hull_meV_per_atom": 157, "band_gap_eV": 2.07, "magnetic_order": "antiferromagnetic"}, "run_times": {"this_property": ["HSE06 single point with band energies (72 atoms, 12 k-points, bands at 6 k-points, spin-polarised): 91 s on 32 vCPUs (AMD EPYC)."]}}